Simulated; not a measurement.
{"formula": "Y2RhGa3", "space_group": "Cm", "property": "surface energy and work function", "of": {"face": "(1 0 0)", "terminations": ["Y, with RhGa at 0.91 Å beneath it as cut", "Y, with Ga at 0.85 Å beneath it as cut"]}, "method": {"name": "r²SCAN on a slab", "program": "dft", "known_error": "In our r²SCAN tests, work functions were 0.2 eV too low on average and up to 0.7 (37 faces of 16 crystals), and five elements' mean surface energies within 21% of measurement; compounds' are untested."}, "notes": ["The surface stress is rough: in our test on one face of a metal, it went from 0.8 to 1.9 N/m with the mesh and the thickness.", "The cut breaks 29.7 Y–Ga (3.00 to 3.42 Å), 9.9 Y–Rh (3.04 to 3.41 Å), 6.6 Y–Y (3.55 to 3.69 Å), 3.3 Ga–Ga (2.74 Å) and 3.3 Rh–Ga (2.55 Å) bonds per nm², for the two new faces together.", "The slab's two sides differ, so its energy and stress are their means, and any pair of numbers is in the order of the terminations.", "The slab is bare and stoichiometric. A learned potential (PET-OMat) chose its cut and starting positions, from which r²SCAN relaxed it, with its middle held. A reconstruction may have been missed, and no other thickness was tried."], "values": {"mean_surface_energy_J_per_m2": 1.51, "work_function_eV": [3.25, 3.18], "mean_tensile_surface_stress_averaged_over_directions_N_per_m": 2.1, "outer_atoms_move_out_from_slab_middle_A": [{"Y": -0.12}, {"Y": -0.31}]}, "structure": {"cell": {"a": 10.394, "b": 4.277, "c": 7.095, "beta": 131.55}, "sites": [["Y", "2a", 0, 0, 0], ["Y", "2a", 0.094, 0, 0.6014], ["Rh", "2a", 0.3865, 0, 0.6016], ["Ga", "2a", 0.3807, 0, 0.2087], ["Ga", "2a", 0.7029, 0, 0.0015], ["Ga", "2a", 0.7162, 0, 0.4158]], "relaxed_in": "r²SCAN", "starting_structure": "a calculated one from the Alexandria database", "slab": {"atoms": 24, "thickness_A": 15.6, "surface_cell": {"a": 4.28, "b": 7.09, "gamma": 90.0}}}, "ground_state": {"method": "r²SCAN", "program": "dft", "energy_above_hull_meV_per_atom": 37, "magnetic_order": "none"}, "notes_on_the_results": {"notes": ["Another cut of this face gives 1.47 J/m², as the mean of its two sides."]}, "run_times": {"this_property": ["The learned potential PET-OMat, first guess at the structure, which DFT may not use (6 atoms): 9 s on 4 vCPUs (AMD EPYC).", "The learned potential PET-OMat, screening and relaxations of candidate slabs, 3 runs (at most 112 atoms): from 37 s (1 face) to 3.3 min (14 faces) on 16 vCPUs, summing to 4.7 min.", "r²SCAN relaxation in a fixed cell, 4 runs (cell with vacuum): from 23 s (18 atoms, 81 k-points, 5 steps) to 2.0 min (48 atoms, 27 k-points, 6 steps) on 16 vCPUs, summing to 4.7 min.", "r²SCAN single point, 8 runs: from 33 s (6 atoms, 13×13×13 k-mesh) to 3.3 min (48 atoms, 52 k-points, cell with vacuum) on 16 vCPUs (Intel Xeon), summing to 9.0 min.", "Together these used 4.9 vCPU-hours.", "These runs were for 4 cuts of its faces together."]}}